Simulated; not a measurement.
{"reaction": "BCl2(Me-amd) → BCl2 + Me-amd", "what": "Loss of Me-amd from dichloro(N,N'-dimethylacetamidinato)borane as a radical, in the gas", "ligands": {"Me-amd": "N,N'-dimethylacetamidinato"}, "about": "Each species is calculated as one uncharged molecule in vacuum, in its lowest form found, whatever its form in a real solid, liquid or vapour. Molecules are chosen to fill series, and some have never been made.", "series": ["Loss of Me-amd from MCl2(Me-amd) as a radical, in the gas", "Loss of X from BCl2X as a radical, in the gas"], "method": {"program": "The DFT code, in Gaussian basis sets, with all electrons and scalar relativity (X2C).", "structures": "Shapes, conformers and spins were searched with the learned potential OrbMol-v2. The lowest few of each spin were then relaxed in PBE0-D3(BJ), which also gave the harmonic vibrations. That used x2c-TZVPPall on C and H, and the energies' basis on other atoms.", "energies": "Single points on those structures, each with a search for lower electronic states, in x2c-TZVPPall (quadruple zeta from K on) with added diffuse functions, and with no counterpoise correction. Open shells are unrestricted, and so is a singlet where that lowers it. Each species has the spin that is lowest in ωB97M-V, which is the main method. ωB97M(2) is a double hybrid.", "CCSD(T)": "On restricted Hartree–Fock orbitals, in x2c-TZVPPall, plus MP2's change on going to x2c-QZVPPall with added diffuse functions. Hf to Hg instead have cc-pwCVTZ-PP and cc-pwCVQZ-PP, with core potentials. The valence is correlated, with any shells just under it, and the rest is frozen. It isn't extrapolated to a complete basis. Where CCSD(T)'s reference wasn't Hartree–Fock's lowest determinant, both runs of MP2 kept that reference, by maximum overlap. ", "thermal_terms": "An ideal gas at 1 bar, of rigid rotors with PBE0-D3(BJ)'s unscaled harmonic vibrations. The entropy of modes under about 100 cm⁻¹ is damped by Grimme's formula. Only one conformer counts, so entropies and free energies of floppy molecules are rough. All the methods share these terms, and the spin–orbit shift.", "charges_and_bond_orders": "Intrinsic charges and spin populations come from the DFT code's own form of intrinsic atomic orbitals, and bond orders are Wiberg–Mayer indices in similar orbitals.", "spin_orbit_coupling": "Only degenerate radicals' first-order lowering is counted, from their PBE0 orbitals, or for a free atom from the DFT code's built-in PBE atom."}, "check_against_measurements": "This reaction counts as unchecked, as the check had too few cases like it. On 36 measured main-group bond enthalpies (nearly all to H, halogens or alkyls, and none of them to Ga or In), ωB97M-V is off by a mean of 10 kJ/mol (3.1%), and passes the marks that were set beforehand.", "check_of_the_search": "Of 139 random reactions that were searched again, with 2.5 times the effort and other random starts, 0 of 263 species and 2 of 32 saddles came out over 4 kJ/mol lower. The largest fall in a barrier was 41 kJ/mol (13%). The reaction enthalpies moved by a mean of 0.1 kJ/mol (0.04%). That leaves out 1 whose repeat hadn't ended.", "doubts": ["Some of these results are doubtful; see the notes after them."], "products_less_reactants": {"enthalpy_at_298_K_kJ_per_mol": {"ωB97M-V": 524.7, "PBE0-D3(BJ)": 508.6, "r²SCAN-D4": 478.2, "ωB97M(2)": 526.0, "CCSD(T)": 515.0}, "agreement": "The 5 values agree on its sign. They span 48 kJ/mol, or 9% of ωB97M-V's.", "its_parts_kJ_per_mol": {"ωB97M-V electronic energy": 542.4, "spin–orbit shift": 0.0, "PBE0-D3(BJ) zero-point energy": -19.4, "heating to 298 K": 1.8}, "PBE0-D3(BJ)_entropy_at_298_K_J_per_mol_K": 191, "ωB97M-V_Gibbs_energy_at_1_bar_kJ_per_mol": {"298 K": 468, "500 K": 427, "700 K": 387}, "D3(BJ)_dispersion's_part_of_PBE0's_value_kJ_per_mol": 14.8}, "the_broken_bond_in_PBE0-D3(BJ)": {"ligand": "Me-amd", "binds": "by 2 of its 2 possible donor atoms", "distances_Å": {"B–N": [1.567, 1.57]}, "sum_of_those_bonds'_orders": 1.51, "ligand's_intrinsic_charge_e": 0.17, "ligand's_Bader_charge_e": -0.68, "electronic_energy_to_part_the_unrelaxed_fragments_kJ_per_mol": 662, "their_relaxation_afterwards_kJ_per_mol": {"the rest": -26, "the ligand": -111}}, "ceilings_on_the_rate": {"method": "A rough ceiling, as no path was searched: the equilibrium constant, times the rate at which the two products would rejoin if every collision of hard spheres 5 Å across did so, and at most kT/h. A barrier to rejoining, a change of spin or the need to line up makes the real rate lower, perhaps by powers of ten. It's the forward rate alone, in the high-pressure limit, so a small molecule at a reactor's pressure can be far slower, and a surface far faster. The rates aren't checked against measurements, and an error of 10 kJ/mol changes one 8-fold at 300 °C. The methods share their entropies, whose error can be tenfold too, and isn't in the spread.", "200 °C": {"log10_of_the_rate_per_s": {"ωB97M-V": -38.0, "PBE0-D3(BJ)": -36.2, "r²SCAN-D4": -32.8, "ωB97M(2)": -38.1, "CCSD(T)": -36.9}, "spread_across_methods_in_powers_of_ten": 5.3, "in_ωB97M-V": {"set_by": "the products' parting", "ΔH_kJ_per_mol": 524, "log10_of_the_prefactor_of_exp(−ΔH/RT)_per_s": 19.8}}, "300 °C": {"log10_of_the_rate_per_s": {"ωB97M-V": -27.9, "PBE0-D3(BJ)": -26.4, "r²SCAN-D4": -23.6, "ωB97M(2)": -28.0, "CCSD(T)": -27.0}, "spread_across_methods_in_powers_of_ten": 4.4, "in_ωB97M-V": {"set_by": "the products' parting", "ΔH_kJ_per_mol": 523, "log10_of_the_prefactor_of_exp(−ΔH/RT)_per_s": 19.8}}, "400 °C": {"log10_of_the_rate_per_s": {"ωB97M-V": -20.7, "PBE0-D3(BJ)": -19.5, "r²SCAN-D4": -17.1, "ωB97M(2)": -20.8, "CCSD(T)": -20.0}, "spread_across_methods_in_powers_of_ten": 3.7, "in_ωB97M-V": {"set_by": "the products' parting", "ΔH_kJ_per_mol": 522, "log10_of_the_prefactor_of_exp(−ΔH/RT)_per_s": 19.8}}}, "species": [{"species": "BCl2(Me-amd)", "name": "dichloro(N,N'-dimethylacetamidinato)borane", "formula": "C4H9BCl2N2", "spin": "singlet", "starts_relaxed": {"by the learned potential": 24, "by DFT, until clearly higher": 1}, "in_PBE0-D3(BJ)": {"bonds_to_the_centre": [{"ligand": "Cl", "count": 2, "distances_Å": {"B–Cl": 1.819}, "bond_order": 1.0, "relaxed_force_constant_N_per_m": 251, "ligand's_intrinsic_charge_e": -0.21}, {"ligand": "Me-amd", "count": 1, "binds": "by 2 of its 2 possible donor atoms", "distances_Å": {"B–N": [1.567, 1.57]}, "sum_of_those_bonds'_orders": 1.51, "ligand's_intrinsic_charge_e": 0.17}], "angles_degrees": {"Cl–B–Cl": [114], "Cl–B–N": [113, 114, 115], "N–B–N": [82]}, "centre's_charge_e": {"intrinsic": 0.25, "Bader": 2.13}, "dipole_moment_D": 6.47, "highest_filled_level_eV": -6.86, "orbital_gap_eV": 6.29, "zero_point_energy_kJ_per_mol": 365.5, "entropy_at_298_K_J_per_mol_K": 440, "strongest_harmonic_infrared_bands_[cm⁻¹,km/mol]": [[841, 306], [966, 256], [1627, 351], [1673, 69], [3036, 100]], "atoms_Å": "B 0.000 0.000 0.000; Cl 1.166 0.276 1.369; Cl -0.817 -1.625 0.031; C 1.804 0.293 -2.103; N 0.569 0.428 -1.399; C -0.351 1.378 -1.434; C -0.614 2.393 -2.476; N -0.980 1.189 -0.285; C -2.282 1.594 0.140; H 1.943 -0.743 -2.415; H 1.817 0.925 -2.993; H 2.646 0.575 -1.464; H -0.359 3.386 -2.101; H -1.672 2.397 -2.740; H -0.029 2.194 -3.372; H -2.650 2.419 -0.472; H -2.990 0.763 0.073; H -2.247 1.929 1.178"}}, {"species": "BCl2", "name": "boron dichloride", "formula": "BCl2", "spin": "doublet", "⟨S²⟩_in_ωB97M-V": 0.752, "starts_relaxed": {"by the learned potential": 8, "by DFT, until clearly higher": 3}, "in_PBE0-D3(BJ)": {"bonds_to_the_centre": [{"ligand": "Cl", "count": 2, "distances_Å": {"B–Cl": 1.719}, "bond_order": 1.35, "relaxed_force_constant_N_per_m": 373, "ligand's_intrinsic_charge_e": -0.01}], "angles_degrees": {"Cl–B–Cl": [125]}, "centre's_charge_e": {"intrinsic": 0.02, "Bader": 1.42}, "centre's_intrinsic_spin_population": 0.88, "dipole_moment_D": 0.28, "highest_filled_level_eV": -6.45, "orbital_gap_eV": 4.4, "zero_point_energy_kJ_per_mol": 11.9, "entropy_at_298_K_J_per_mol_K": 270, "strongest_harmonic_infrared_bands_[cm⁻¹,km/mol]": [[282, 1], [703, 19], [1008, 388]], "atoms_Å": "B 0.000 0.000 0.000; Cl -1.614 -0.338 0.486; Cl 0.955 -0.980 -1.041"}}, {"species": "Me-amd", "name": "the neutral radical of the N,N'-dimethylacetamidinato ligand", "formula": "C4H9N2", "smiles": "C[N]C(C)=NC", "spin": "doublet", "⟨S²⟩_in_ωB97M-V": 0.786}], "notes_on_the_results": {"doubts": ["The DFT code warned of Me-amd in CCSD(T) (reference not lowest), so that method's value is less sure."]}, "run_times": ["search over shapes, conformers and spins, with the learned potential OrbMol-v2, 3 runs (3 to 18 atoms): 9 to 79 s each on 4 vCPUs (AMD EPYC, Intel Xeon).", "PBE0-D3(BJ) relaxations and vibrations, in the DFT code (18 atoms): 152 s on 8 vCPUs (AMD EPYC).", "single points in four functionals, with PBE0's charges and bond orders, in the DFT code (18 atoms): 119 s on 8 vCPUs (AMD EPYC).", "PBE0-D3(BJ) relaxations and vibrations, in the DFT code, 2 runs (3 to 15 atoms): 58 to 69 s each on 4 vCPUs (AMD EPYC, Intel Xeon).", "single points in four functionals, with PBE0's charges and bond orders, in the DFT code, 2 runs (3 to 15 atoms): 13 to 68 s each on 4 vCPUs (AMD EPYC).", "CCSD(T) in a triple-zeta basis, and MP2 in a quadruple-zeta one, in the DFT code, 3 runs (15 to 18 atoms): 412 to 522 s each on 16 vCPUs (AMD EPYC).", "CCSD(T) in a triple-zeta basis, and MP2 in a quadruple-zeta one, in the DFT code (3 atoms): 8 s on 4 vCPUs (AMD EPYC).", "PBE0-D3(BJ) single points of the two unrelaxed fragments, in the DFT code (15 atoms): 12 s on 4 vCPUs (AMD EPYC)."]}